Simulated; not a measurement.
{"material": "amorphous SnO₂", "defect": "electrons trapped by the film itself, singly and as a closed-shell pair", "method": "These results are calculated by density functional theory, in the hybrid HSE06 unless a key names another functional. The film is modelled by 6 periodic cells, with no surface, which were chosen from 8 for a low energy and a wide gap. First the learned potential PET-MAD-S 1.6 quenched them from the melt at about 60 K/ps, with springs to keep hot anions from pairing. r²SCAN then aged each by keeping whichever of over 100 local disturbances lowered it, and r²SCAN+rVV10 relaxed it to zero stress. Plain r²SCAN then relaxed its atoms once more. Each site is one cell, with the deepest trap that was found in it at each charge. A pair can lie elsewhere than a single carrier, or switch several bonds, so U needn't be one trap's. Our plane-wave PAW DFT code relaxed each charge at fixed volume and spin, first in r²SCAN (500 eV) from distorted starts and from the neighbouring charges' structures, and then in HSE06 (450 eV) from the best of those, at the k-point (¼, ¼, ¼), with Γ too for the band edges. Spin–orbit coupling and zero-point motion are left out. Charged cells have Kumagai and Oba's correction, and vertical levels that of Gake et al., both in our own code, with the film's dielectric constants from perturbation theory in r²SCAN, at Γ in one to three of its cells.", "known_error": "In our tests, mostly on vacancies, H and main-group guests in oxides and nitrides, a site's thermodynamic level in HSE06 moved by 0.05 eV in VASP at the same structures (root mean square), by 0.2 in a cell four times as large, and by 0.2 with 60% more starts, which moved a mean of six sites by 0.1. Most hardly moved, and a few by 1 eV or more. Those starts moved HSE06's vertical levels by 0.4 eV, and formation energies in both HSE06 and r²SCAN by 0.2, apart from two sites in Si₃N₄. Where we compared them, HSE06's gaps of such cells lay from about 1.5 eV under measured ones (SiO₂ and AlN) to about 1 over (Nb₂O₅), so whether a level near an edge is in a real film's gap isn't settled.", "check_against_measurements": "In HSE06, eleven vertical levels in amorphous oxides were 0.9 eV from measured absorption, photoemission and detrapping energies (root mean square), which misses our bar of 0.6, though an absorption also has the attraction that these leave out. The error in a change was 1.2 eV, against 2.1 for predicting none. HSE06's thermodynamic levels in two silicate glasses failed against redox potentials in melts: under 80% of pairs were in order, and changes were worse than predicting none. A melt compensates each charge and these cells don't, and the errors follow the defect's charge, by about 1 eV for each unit.", "definitions": "A level is the Fermi level at which two relaxed charges are equal in energy, whatever barrier lies between them. A vertical level keeps the atoms of its first charge, and has no attraction between electron and hole. Each method's edges are its own highest filled and lowest empty levels of the same cell with nothing added. They can be tail states, and they and the film's own traps can lie on the miscoordinated atoms that a fast quench leaves. U is the level at which a charge gains an electron less that at which it loses one. A carrier counts as spread if under about half of it lies in a sphere of 15 atoms' volume. So small a cell can't hold a shallow, hydrogen-like state. A state with no unpaired electron is spin-restricted. Each method has its own state of each charge, which is the lowest that it found, except that one with a spread carrier has to be 0.7 eV lower to count. Charges that weren't tried can be lower, as the film itself can trap further carriers. A bond is any contact within 0.45 Å of the covalent radii's sum that no third atom bridges at over 80°. An atom's spin or share is that in its Voronoi cell.", "charges_tried": ["0", "−1", "−2"], "site": "3 of 6", "the_host_cells_atoms_by_number_of_bonds_in_r2scan": {"O": {"2": 6, "3": 63, "4": 1}, "Sn": {"5": 7, "6": 26, "7": 2}}, "structure_before_relaxing_made_from_the_r2scan_host": {"lattice_angstrom": [[11.055, -0.029, 0.294], [-0.033, 10.935, 0.009], [0.3, 0.011, 10.992]], "positions_angstrom": {"O1": [2.7, 7.37, 2.91], "O2": [2.78, 3.49, 9.49], "O3": [1.18, 5.95, 7.77], "O4": [7.9, 0.56, 2.01], "O5": [6.84, 5.52, 5.98], "O6": [4.8, 1.74, 8.73], "O7": [2.61, 1.46, 0.22], "O8": [8.23, 10.65, 9.56], "O9": [5.56, 3.01, 2.91], "O10": [2.59, 2.99, 2.46], "O11": [0.61, 1.98, 4.52], "O12": [7.83, 2.96, 0.97], "O13": [1.97, 9.09, 0.44], "O14": [7.21, 7.08, 8.13], "O15": [4.06, 9.74, 4.47], "O16": [9.7, 3.33, 2.94], "O17": [9.35, 5.8, 1.51], "O18": [0.13, 1.37, 2.03], "O19": [7.12, 10.46, 4.66], "O20": [9.08, 8.6, 1.82], "O21": [4.28, 8.81, 1.6], "O22": [10.06, 2.0, 10.49], "O23": [0.79, 4.03, 0.92], "O24": [5.97, 6.22, 0.98], "O25": [1.01, 0.75, 8.56], "O26": [7.3, 2.16, 9.53], "O27": [8.16, 2.06, 5.32], "O28": [6.03, 9.34, 8.86], "O29": [4.52, 7.63, 10.32], "O30": [3.42, 7.42, 5.32], "O31": [0.66, 7.01, 1.48], "O32": [7.35, 5.45, 2.99], "O33": [8.42, 9.14, 6.77], "O34": [9.36, 4.67, 5.61], "O35": [11.0, 7.51, 10.44], "O36": [6.04, 3.33, 7.26], "O37": [6.68, 8.38, 2.82], "O38": [2.47, 0.24, 2.85], "O39": [9.8, 6.7, 7.44], "O40": [1.32, 10.71, 5.54], "O41": [7.27, 4.78, 9.84], "O42": [4.96, 6.11, 3.9], "O43": [10.12, 9.22, 8.73], "O44": [9.99, 0.81, 7.36], "O45": [6.08, 8.06, 5.68], "O46": [10.35, 4.78, 9.79], "O47": [9.61, 10.64, 4.34], "O48": [6.77, 0.32, 7.13], "O49": [5.82, 0.34, 11.05], "O50": [1.97, 8.74, 7.93], "O51": [0.37, 9.19, 2.78], "O52": [0.8, 8.02, 5.4], "O53": [0.29, 5.29, 3.59], "O54": [10.34, 10.58, 0.36], "O55": [3.63, 10.47, 9.78], "O56": [4.91, 3.15, 0.35], "O57": [4.92, 1.18, 5.28], "O58": [8.94, 3.64, 7.96], "O59": [3.32, 3.18, 4.81], "O60": [4.87, 0.6, 2.34], "O61": [3.58, 5.29, 1.36], "O62": [2.79, 1.67, 7.18], "O63": [4.0, 9.92, 7.06], "O64": [9.13, 7.14, 4.39], "O65": [0.76, 3.43, 7.0], "O66": [2.23, 6.09, 10.35], "O67": [4.82, 5.15, 9.44], "O68": [7.8, 7.72, 10.59], "O69": [3.83, 4.72, 6.84], "O70": [4.14, 7.02, 7.84], "Sn71": [6.36, 0.38, 9.14], "Sn72": [0.6, 0.09, 3.59], "Sn73": [5.4, 4.9, 2.38], "Sn74": [7.77, 3.66, 6.32], "Sn75": [5.52, 10.23, 5.81], "Sn76": [8.55, 0.24, 6.04], "Sn77": [9.24, 5.21, 3.61], "Sn78": [0.81, 7.29, 3.57], "Sn79": [3.79, 1.7, 3.6], "Sn80": [10.53, 4.81, 7.51], "Sn81": [4.91, 6.32, 6.04], "Sn82": [0.67, 3.3, 2.94], "Sn83": [11.03, 5.66, 0.33], "Sn84": [9.44, 1.77, 1.52], "Sn85": [8.13, 9.8, 3.11], "Sn86": [8.03, 7.24, 6.11], "Sn87": [2.89, 7.26, 0.87], "Sn88": [6.24, 6.55, 9.92], "Sn89": [2.47, 9.07, 5.92], "Sn90": [3.48, 10.6, 0.98], "Sn91": [10.24, 0.2, 9.46], "Sn92": [7.72, 7.06, 1.58], "Sn93": [4.29, 2.73, 6.44], "Sn94": [2.8, 3.56, 0.54], "Sn95": [4.01, 8.82, 8.76], "Sn96": [5.76, 3.44, 9.37], "Sn97": [8.09, 8.77, 8.82], "Sn98": [11.02, 8.85, 1.03], "Sn99": [0.84, 1.53, 6.55], "Sn100": [8.79, 3.51, 10.0], "Sn101": [0.28, 7.73, 8.12], "Sn102": [2.98, 5.4, 8.56], "Sn103": [2.83, 1.33, 9.2], "Sn104": [4.58, 8.09, 3.49], "Sn105": [6.19, 1.75, 1.34]}}, "gap_in_hse06_ev": 2.38, "gap_in_r2scan_ev": 1.26, "levels": [{"charges": "0/−1", "above_valence_edge_in_hse06_ev": null, "below_conduction_edge_in_hse06_ev": null, "notes_on_hse06": ["Here there is no value, as a carrier is spread over the cell at charge −1."]}, {"charges": "−1/−2", "above_valence_edge_in_hse06_ev": null, "below_conduction_edge_in_hse06_ev": null, "notes_on_hse06": ["Here there is no value, as a carrier is spread over the cell at charge −1 and −2."]}, {"charges": "0/−2", "above_valence_edge_in_hse06_ev": null, "below_conduction_edge_in_hse06_ev": null, "notes_on_hse06": ["Here there is no value, as a carrier is spread over the cell at charge −2."]}], "states_in_hse06": [{"charge": "0", "unpaired_electrons": 0, "lowest_of_the_charges_tried_at_fermi_levels": "throughout the gap", "unpaired_electrons_tried_in_either_method": [0], "starts": {"HSE06": 1, "r²SCAN": 1}, "largest_force_ev_per_angstrom": 0.01}, {"charge": "−1", "unpaired_electrons": 1, "carriers": "some spread over the cell", "atoms_with_most_spin": [{"atom": "Sn78", "spin": 0.03, "bonds": "O at 1.96, O at 1.99, O at 2.07, O at 2.10, O at 2.10 Å"}], "unpaired_electrons_tried_in_either_method": [1], "starts": {"HSE06": 6, "r²SCAN": 10}, "largest_force_ev_per_angstrom": 0.004}, {"charge": "−2", "unpaired_electrons": 0, "carriers": "some spread over the cell", "unpaired_electrons_tried_in_either_method": [0], "starts": {"HSE06": 1, "r²SCAN": 25}, "largest_force_ev_per_angstrom": 0.021}]}